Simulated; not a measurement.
{"formula": "La3NbO7", "space_group": "Cmcm", "property": "pair of antisites", "of": {"defect": "La and Nb on each other's sites", "charge": 0}, "method": {"name": "r²SCAN supercell, relaxed in a fixed cell", "program": "dft", "known_error": "It wasn't checked against measurement; in seven tests a larger cell changed it by up to 0.34 eV, and may change it by more where the two atoms aren't neighbours or leave their sites."}, "notes": ["Two nearby atoms of unlike elements, from among La and Nb, were exchanged in a supercell of 66 atoms that repeats every 10.3 Å, and all atoms were relaxed in the fixed cell.", "Only the neutral defect was calculated, though in a crystal with a gap a charged one may cost less.", "An element's sites are numbered in the order in which the structure lists them.", "The remaining notes are on the crystal's structure and ground state.", "A measured crystal that otherwise matches it is reported with a distortion to a lower symmetry, which the calculated one lacks.", "In a wide-gap oxide of Ti, V, Nb, Ta, Mo or W, the gap in r²SCAN is typically 0 to 15% below the measured edge of absorption, by our tests."], "values": {"energy_to_exchange_two_nearby_atoms_eV": 2.26}, "structure": {"cell": {"a": 11.194, "b": 7.56, "c": 7.785}, "sites": [["La", "4a", 0, 0, 0], ["La", "8g", 0.2257, 0.3004, 0.25], ["Nb", "4b", 0, 0.5, 0], ["O", "4c", 0, 0.435, 0.25], ["O", "8g", 0.1301, 0.0254, 0.25], ["O", "16h", 0.1244, 0.3149, 0.534]], "relaxed_in": "r²SCAN", "starting_structure": "a calculated one from the Materials Project"}, "ground_state": {"method": "r²SCAN", "program": "dft", "energy_above_hull_meV_per_atom": 0, "magnetic_order": "none"}, "notes_on_the_results": {"notes": ["The cheapest pair is La2–Nb (3.53 Å), whose exchange takes 2.26 eV.", "The mean distance to the atoms that were nearest to each site goes from 2.45 to 2.01 Å with Nb on La2's site and from 2.00 to 2.34 Å with La on Nb's site. The distances that shorten by 0.4 Å or more, to under 3.6 Å, are 3 Nb–O from 2.50 to 1.99 Å, 1 Nb–O from 2.53 to 2.08 Å, 1 La–O from 4.13 to 2.89 Å, 2 La–O from 3.55 to 2.97 Å, 2 O–O from 3.07 to 2.63 Å, 2 O–O from 3.40 to 2.75 Å and 5 more, which may include new bonds. Besides, 4 O move by 0.6 to 1.1 Å.", "The crystal's gap in r²SCAN is 3.35 eV, and the swap leaves no level deep in it, and no free electrons or holes.", "The swap is set against the supercell relaxed without it, which lies 0.06 eV under the undistorted crystal. A learned potential (PET-OMat) gave DFT its first guess. It finds the crystal itself ready to distort, as DFT does, so it didn't look for other minima, and one may be lower. A further pair was relaxed only with that potential, which puts La1–Nb (3.78 Å) higher, though it can misrank them."]}, "run_times": {"this_property": ["The learned potential PET-OMat, relaxations of a supercell with an antisite pair (66 atoms, 2 defect positions): 55 s on 16 vCPUs (Intel Xeon).", "r²SCAN relaxation in a fixed cell, 2 runs (66 atoms, 9 k-points): 4.7 min (8 steps) and 5.3 min (7 steps) on 16 vCPUs.", "r²SCAN single point, 4 runs (66 atoms): from 62 s (18 k-points) to 2.6 min (9 k-points, spin-polarised) on 16 vCPUs, summing to 6.2 min.", "r²SCAN single point, 2 runs (22 atoms): 16 s (3×3×3 k-mesh) and 31 s (54 k-points) on 4 vCPUs (Intel Xeon).", "Together these used 4.6 vCPU-hours.", "Its runs, timed or not, include those on the perfect crystal."]}}